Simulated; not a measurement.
{"formula": "TaI2Cl2", "space_group": "Immm", "property": "refractive index and optical absorption", "method": {"name": "r²SCAN+rVV10 by independent particles, moved to HSE06's gap, without excitons, local fields, phonons or spin–orbit coupling", "program": "dft", "known_error": "In our tests on 54 crystals with direct gaps over 1.2 eV, it missed the refractive index measured below the gap by 3% on average, while Abbe numbers were about a quarter too high, and absorption near the edge was often only half the measured."}, "notes": ["Local fields would lower the index and the absorption most for light polarised perpendicular to its chains. If p, d or f levels of I form a band edge, spin–orbit coupling mixes them, which can brighten a weak or forbidden transition, though not one that parity forbids, and can shrink the spread between polarisations.", "The onsets share the error of HSE06's gap. We have no test on such crystals, and in our tests on other compounds of early transition metals HSE06 was usually wider than the measured gap, mostly an edge of absorption, by 0.4 to 1.0 eV.", "The remaining notes are on the crystal's structure and ground state.", "The gap of a halide in r²SCAN+rVV10 is typically 25 to 35% too narrow, by our tests."], "caution": "Some of these results are doubtful; see the notes after them.", "values": {"refractive_index_at_long_wavelengths": 2.39, "electronic_permittivity": 5.73, "refractive_index_at_589_nm": 2.63, "refractive_index_at_589_nm_by_polarisation": {"along a": 2.83, "along b": 2.51, "along c": 2.54}, "birefringence_at_long_wavelengths": 0.234, "birefringence_at_589_nm": 0.315, "abbe_number": null, "onset_of_direct_absorption_at_1_per_μm_eV": 2.61, "onset_above_band_gap_eV": 0.61, "onset_of_direct_absorption_at_10_per_μm_eV": 2.99, "direct_absorption_at_589_nm_per_μm": 0.44, "efficiency_of_an_ideal_solar_cell_0.5_μm_thick_by_direct_absorption_percent": 12.3}, "structure": {"cell": {"a": 7.503, "b": 8.182, "c": 9.816}, "sites": [["Ta", "4e", 0.208, 0, 0], ["I", "4i", 0, 0, 0.231], ["I", "4j", 0.5, 0, 0.1936], ["Cl", "8n", 0.23, 0.2826, 0]], "relaxed_in": "r²SCAN+rVV10", "starting_structure": "a calculated one from the Materials Project"}, "ground_state": {"method": "r²SCAN+rVV10", "program": "dft", "energy_above_hull_meV_per_atom": 0, "magnetic_order": "none"}, "notes_on_the_results": {"notes": ["Every transition is moved up by 0.66 eV, which makes the least direct gap 2.01 eV, as in HSE06. That is also its band gap, to within 0.02 eV.", "The transition across r²SCAN+rVV10's least direct gap, at Γ, is weak: its Kane energy 2|p|²/m is 0.04 eV, as a mean over polarisations (0.00 along a, 0.13 along b and 0.00 along c). The first transition at that point whose mean Kane energy is 1 eV or more lies 1.34 eV higher.", "Direct absorption that is under 1 per μm, but can still matter in a thick piece, begins at the least direct gap of 2.01 eV.", "Some polarisation reaches 1 per μm at 2.06 eV, but from 2.24 to 2.54 eV none does, and only at 2.73 eV do they all. By axis, it is first reached at 2.55 eV along a, 2.06 eV along b and 2.61 eV along c. In between, the strongest absorption falls back to 0.31 per μm, at 2.45 eV.", "Up to 9 eV, the mean ε₂, smoothed, has peaks of 12 at 3.6 eV, 4.6 at 4.6 eV, 7.1 at 5.8 eV and 5.4 at 6.6 eV.", "Light of 589 nm lies above the direct gap, so the index there is the real part of a complex one, which we haven't tested and which can change fast with the wavelength. The mean index rises by 0.2719 from 656 to 486 nm, for an Abbe number of 6.0, which doesn't count, since the crystal absorbs at or near those wavelengths.", "Sunlight (AM1.5G) offers 14.5 mA/cm² above the band gap of 2.00 eV, of which a film 500 nm thick on a mirror, with no reflection at its front, absorbs 7.9. With only the radiative loss of a perfect absorber with that gap, a film's efficiency would be 12.3%.", "Spin–orbit coupling, which is left out, narrows the least direct gap by 0.08 eV, and may move the onsets by as much.", "A weaker band lies below the main absorption, and the onset at 1 per μm may be either's."]}, "run_times": {"this_property": ["HSE06 single point with band energies (10 atoms, 4×4×4 k-mesh, bands at 2 k-points): 34 s on 16 vCPUs (AMD EPYC).", "r²SCAN+rVV10 single point with independent-particle optics, 2 runs (10 atoms, 4×4×4 k-mesh): 26 s (1 k-point for the optics, 27 empty bands) and 3.7 min (64 empty bands) on 4 vCPUs (AMD EPYC).", "Together these used 25 vCPU-minutes."]}}